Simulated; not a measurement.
{"formula": "Mg6CoTe2", "space_group": "P-62m", "property": "orbital make-up of the electronic states", "method": {"name": "r²SCAN, with Löwdin's projections of the states", "program": "our DFT code", "known_error": "In our tests on 61 crystals, our DFT code and VASP agreed within 0.05 eV on a centre and 1 point on a share nine times in ten, but another choice of orbitals often changes a share by 10 to 60% of itself, and typically moves a centre by 0.1 eV, or by 0.3 for an early metal's d and 0.7 for a metal's p."}, "notes": ["Our DFT code projects the states on free atoms' orbitals, made orthogonal by Löwdin's method, and our own script averages over energy, so counts and shares are approximate.", "A shell's centre is the mean energy of the middle 80% of its filled states, over all its element's atoms, and its marks are the means around their 10% and 90% points. Its count includes its share of the bonds, so a formally empty shell has one too.", "Energies are from the valence-band top, and states are counted down to −12 eV, or −17 for Te 5s and Te 5p. A shell may have gaps between its marks, so its centre is a mean and needn't be a level. Weight in a distant band can pull a mark far out, and the centre too.", "The shares of the highest filled and the lowest empty state are means over any states that are degenerate with them. Those within 0.3 eV can differ, since a flatter band nearby can outweigh that state.", "These states are calculated without spin–orbit coupling, which would split Te 5p, and could mix or swap the make-up of the band edges.", "The remaining notes are on the crystal's structure and ground state.", "The ground state leaves out spin–orbit coupling, which may narrow or close its gap.", "r²SCAN can choose the wrong magnetic order, or give one to a crystal that really has none.", "r²SCAN puts the magnetic metals Cr, Fe and Co too low in energy beside many of their compounds, so this crystal's energy above the hull may be too high."], "caution": "The crystal's structure or ground state is in some doubt; see the notes after the results.", "values": {"filled_shells": {"Co 3d": {"electrons_per_atom": 8.4, "centre_eV": -1.12, "lower_mark_eV": -1.7, "upper_mark_eV": -0.5}, "Te 5s": {"electrons_per_atom": 1.9, "centre_eV": -12.21, "lower_mark_eV": -12.6, "upper_mark_eV": -9.3}, "Te 5p": {"electrons_per_atom": 5.3, "centre_eV": -3.86, "lower_mark_eV": -5.6, "upper_mark_eV": -1.6}}, "shares_within_0.3_eV_of_the_valence_band_top_percent": {"Co 3d": 64, "Te 5p": 5, "the rest": 31}, "shares_within_0.3_eV_of_the_conduction_band_bottom_percent": {"Co 3d": 39, "Te 5p": 1, "the rest": 59}, "shares_of_the_highest_filled_state_percent": {"Co 3d": 20, "Te 5p": 10, "the rest": 69}, "shares_of_the_lowest_empty_state_percent": {"Co 3d": 53, "the rest": 47}}, "structure": {"cell": {"a": 7.558, "c": 4.05}, "sites": [["Mg", "3f", 0.3457, 0, 0], ["Mg", "3g", 0.7755, 0, 0.5], ["Co", "1a", 0, 0, 0], ["Te", "2d", "1/3", "2/3", 0.5]], "relaxed_in": "r²SCAN", "starting_structure": "a calculated one from the Alexandria database"}, "ground_state": {"method": "r²SCAN", "program": "our DFT code", "energy_above_hull_meV_per_atom": 164, "magnetic_order": "antiferromagnetic"}, "notes_on_the_results": {"notes": ["The rest of the states lies in shells that aren't named, such as most elements' outer s, or in no orbital, as between the atoms. At the conduction-band bottom and highest filled state it is so large that the named shells are a poor description. Most metals' empty p shells aren't projected on, so their neighbours' counts and shares take in part of that weight.", "The remaining notes are on the crystal's structure and ground state.", "Calculated moments can open a gap as narrow as this crystal's in one that is really a metal, as r²SCAN's do in TaSe₂, though a real gap may also be wider."]}, "run_times": {"this_property": ["Our DFT code, r²SCAN single point with density of states (18 atoms, 100 k-points, 567-point k-mesh for the density of states, spin-polarised): 63 s on 16 vCPUs (AMD EPYC)."]}}